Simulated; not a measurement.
{"formula": "Cd2OSe", "space_group": "I-42d", "property": "relaxed structure and formation energy", "method": {"name": "r²SCAN", "program": "dft", "known_error": "On compounds other than oxides and halides in our tests, it missed measured formation enthalpies by 0.06 eV per atom and volumes by 1.6% on average. Its competing phases and elements may have used any of our builds. Put on one zero, their energies agreed within 0.13 meV per atom in nine of ten, but about one magnetic run in fifty ended in another state."}, "notes": ["A learned potential took the relaxation's first steps, and DFT finished it. No distortion of lower symmetry was looked for, except any that an order of spins or orbitals brings, so the crystal may be unstable against one.", "The hull is built from a list of measured and predicted phases of these elements, in the same method. Most of those were relaxed by a learned potential and then loosely by DFT, which in a few left the potential's cell as it was.", "The formation energy is relative to hcp Cd, O₂ molecules and trigonal Se.", "Our list of phases has no other structure of this formula, so none was compared.", "The gap of an oxide of Zn, Cd, In or tetravalent Sn in r²SCAN is often half the real one."], "caution": "Some of these results are doubtful; see the notes after them.", "values": {"formation_energy_eV_per_atom": -0.927, "energy_above_hull_meV_per_atom": 84, "cohesive_energy_eV_per_atom": 2.8, "band_gap_eV": 0.29, "gap_is_direct": true, "least_direct_gap_eV": 0.29, "density_g_per_cm3": 6.16, "volume_Å3_per_atom": 21.55, "magnetic_order": "none", "dimensions_of_bonding": 3, "is_polar": false, "nearest_neighbours_Å": {"Cd–O": 2.21, "Cd–Se": 2.65}, "neighbours": {"Cd": "2 O at 2.21 Å (125° apart) and 2 Se at 2.65 Å [CdO₂Se₂, with angles of 95, 107, 109 and 125°]", "O": "4 Cd at 2.21 Å", "Se": "4 Cd at 2.65 Å"}, "shortest_distances_of_other_pairs_Å": {"Cd–Cd": 3.47}, "lowest_mixture_of_other_formulas": [{"formula": "CdO", "space_group": "Fm-3m", "share_of_atoms": 0.5, "formation_energy_eV_per_atom": -1.257, "structure_is_from": "the Materials Project"}, {"formula": "CdSe", "space_group": "P6_3mc", "share_of_atoms": 0.5, "formation_energy_eV_per_atom": -0.765, "structure_is_from": "the Materials Project"}], "energy_above_that_mixture_meV_per_atom": 84}, "structure": {"cell": {"a": 5.609, "c": 10.962}, "sites": [["Cd", "8d", 0.1815, 0.25, 0.125], ["O", "4a", 0, 0, 0], ["Se", "4b", 0, 0, 0.5]], "relaxed_in": "r²SCAN", "before_relaxation": {"source": "a calculated one from the Alexandria database", "space_group": "I-42d", "cell": {"a": 5.696, "c": 11.108}, "sites": [["Cd", "8d", 0.1848, 0.25, 0.125], ["O", "4a", 0, 0, 0], ["Se", "4b", 0, 0, 0.5]]}}, "notes_on_the_results": {"notes": ["With a gap as narrow as this crystal's, r²SCAN can put the wrong valley lowest, as it does in Ge.", "Through its 2 O and 2 Se, Cd shares corners with 12 Cd (Cd–O/Se–Cd 103 to 118°).", "The relaxed crystal is itself among the listed phases, one from Alexandria.", "No moments survive from a start with parallel spins.", "The band gap is direct, at Γ."]}, "run_times": {"relaxation_and_ground_state": ["The learned potential PET-MAD, first guess at the structure, which DFT may not use (8 atoms): 10 s on 4 vCPUs (AMD EPYC).", "r²SCAN single point, 5 runs (8 atoms): from 4 s (75 k-points, light settings) to 12 s (245 k-points) on 4 vCPUs (AMD EPYC), summing to 47 s.", "r²SCAN relaxation (8 atoms, 5×5×5 k-mesh, 5 steps): 10 s on 4 vCPUs (AMD EPYC).", "r²SCAN single point with band energies, 3 runs (8 atoms, 147 k-points): from 9 s (bands at 3 k-points) to 19 s (bands at 90 k-points) on 4 vCPUs (AMD EPYC), summing to 39 s.", "Together these used 7.1 vCPU-minutes."]}}